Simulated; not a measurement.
{"formula": "Co2MnSi", "space_group": "Fm-3m", "property": "dilute substitutional solute", "of": {"solute": "Pt"}, "method": {"name": "r²SCAN supercell, relaxed in a fixed cell and corrected for its strain", "program": "dft", "known_error": "In pure non-magnetic metals, plain r²SCAN missed 22 measured heats of solution by 0.13 eV on average and up to 0.5, 32 changes of volume by 0.6 Å³ and up to 3.8, with transition metals' the worst, and 18 bindings with a vacancy by 0.07 eV and up to 0.2, and all three heats at saturation were 0.3 to 0.7 eV too high; no compound was checked; no magnet was checked in this functional."}, "notes": ["Those differ slightly, which adds to the error of any difference between the runs, and can by itself fail a check.", "One atom of Pt took the place of one of Co or Mn or Si in a ferromagnetic supercell of 64 atoms that repeats every 9.7 Å, and the atoms were relaxed in the fixed cell. Each of three unlike sites was calculated.", "No site between the atoms was calculated. Each relaxation kept its starting symmetry, so a lower form with less would have been missed. Zero-point motion and the entropy of vibrations are left out.", "The remaining notes are on the crystal's structure and ground state.", "r²SCAN can give a metal moments that are too large, or that the real one lacks, and can choose the wrong order."], "values": {"replaces": "Co", "heat_of_solution_from_its_element_eV": -0.71, "chemical_potential_of_the_replaced_atom_for_that_heat_from_its_element_eV": -0.57, "heat_of_solution_at_saturation_eV": 0.38, "change_of_volume_Å3_per_solute_atom": 8.3, "solute_moment_μB": 0.2}, "structure": {"cell": {"a": 5.584}, "sites": [["Co", "8c", 0.25, 0.25, 0.25], ["Mn", "4a", 0, 0, 0], ["Si", "4b", 0.5, 0.5, 0.5]], "relaxed_in": "r²SCAN", "starting_structure": "a calculated one from the Materials Project"}, "ground_state": {"method": "r²SCAN", "program": "dft", "energy_above_hull_meV_per_atom": 0, "magnetic_order": "ferromagnetic"}, "notes_on_the_results": {"notes": ["Its heat of solution on Co is −0.71 eV, counted from fcc Pt (space group Fm-3m), so dissolving it gives off heat. That is for the growth of the host that favours the solute most, with a chemical potential, counted from the element at 0 K, of −0.57 eV for Co, in equilibrium with solid MnCoSi from the Materials Project. It would be 0.52 eV on Mn and 0.77 eV on Si, in the growth that favours each. So those differences aren't site preferences. In a growth in which the host is poorest in Co, the Pt prefers the site of Co to that of Mn by 1.80 eV. In a growth in which the host is poorest in Mn, the Pt prefers the site of Co to that of Mn by 0.65 eV. In a growth in which the host is poorest in Si, the Pt prefers the site of Co to that of Si by 0.91 eV. At saturation the heat on Co is 0.38 eV, with chemical potentials, counted from the elements at 0 K, of −0.83 eV for Pt and −0.32 eV for Co, in equilibrium with solid CoSi from the Materials Project and solid MnPt from the Materials Project. The higher that is, the less dissolves.", "Relaxing moves the nearest atoms: 4 Mn by 0.09 Å outwards on average; 4 Si by 0.09 Å outwards on average; 6 Co by under 0.01 Å on average. By the cell's stress and the host's bulk modulus, each atom of Pt would swell the crystal by 8.3 Å³, or 76% of a mean atom's volume. For the fixed cell's strain, 0.05 eV has been taken off its energy there. For so large a misfit, larger cells changed the heats by up to 0.2 eV in our tests. The Pt has a moment of 0.21 μB, along the host's. It changes the crystal's net moment by +1.00 μB."]}, "run_times": {"this_property": ["Choice of a supercell: 2 s on 16 vCPUs (Intel Xeon).", "r²SCAN single point, 3 runs (4 atoms, 3,456 k-points, spin-polarised): 6 to 8 s each on 4 vCPUs (AMD EPYC), summing to 21 s.", "r²SCAN single point, 8 runs (64 atoms, spin-polarised): from 28 s (3×3×3 k-mesh) to 2.5 min (6×6×6 k-mesh) on 16 vCPUs (AMD EPYC), summing to 8.2 min.", "r²SCAN relaxation in a fixed cell, 6 runs (64 atoms, 3×3×3 k-mesh, spin-polarised): from 28 s (4 steps) to 55 s (5 steps) on 16 vCPUs (AMD EPYC), summing to 4.3 min.", "r²SCAN single point (64 atoms, 3×3×3 k-mesh, spin-polarised): 59 s on 16 vCPUs (AMD EPYC).", "Together these used 3.6 vCPU-hours.", "Its runs, timed or not, include those on the perfect crystal, but not any shared ones behind its elements' energies and its competing phases."]}}